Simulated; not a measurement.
{"formula": "Sc2RuSi2", "space_group": "C2/m", "property": "plasma frequency and Fermi velocity", "method": {"name": "r²SCAN", "program": "The DFT code and BoltzTraP2 26.3.1", "known_error": "In our tests on 28 metals, its plasma frequencies missed the measured ones by 13% in the median and were mostly too high, most of all in the magnets Fe and FeSn, at 1.7 and 2.6 times the measured."}, "notes": ["BoltzTraP2 interpolated the bands from 884 irreducible k-points. The sums over the Fermi surface are at 300 K, without spin–orbit coupling. The plasma frequency is Drude's, unscreened. All electrons are taken to have one mean free path λ, which isn't calculated. Correlations that make electrons heavier are left out."], "values": {"plasma_frequency_eV": 2.02, "rms_fermi_velocity_1e5_m_per_s": 2.13, "resistivity_times_mean_free_path_1e-16_ohm_m2": 29.8, "lowest_plasma_frequency_eV": 1.61, "highest_plasma_frequency_eV": 2.34, "resistivity_times_mean_free_path_along_best_axis_1e-16_ohm_m2": 21.4, "resistivity_times_mean_free_path_along_worst_axis_1e-16_ohm_m2": 45.8}, "structure": {"cell": {"a": 10.064, "b": 4.072, "c": 9.494, "beta": 118.14}, "sites": [["Sc", "4i", 0.0038, 0, 0.1759], ["Sc", "4i", 0.1824, 0, 0.608], ["Ru", "4i", 0.27, 0, 0.1289], ["Si", "4i", 0.36, 0, 0.9358], ["Si", "4i", 0.4888, 0, 0.622]], "relaxed_in": "r²SCAN", "starting_structure": "a calculated one from the Materials Project"}, "ground_state": {"method": "r²SCAN", "program": "dft", "energy_above_hull_meV_per_atom": 2, "magnetic_order": "none"}, "notes_on_the_results": {"notes": ["The plasma frequency is 2.34 eV along b, 2.05 at 12° from the normal to the bc plane and 1.61 at 12° from c, with a root mean square of 2.02.", "The resistivity times λ is 21.4 × 10⁻¹⁶ Ω m² along b, 31.1 normal to the bc plane and 45.8 along c, with a harmonic mean of 29.8."]}, "run_times": {"this_property": ["r²SCAN single point with band energies, 5 runs (10 atoms, 288 k-points): from 8 s (bands at 348 k-points) to 28 s (bands at 320 k-points) on 16 vCPUs, summing to 90 s.", "BoltzTraP2, band interpolation and Boltzmann transport, 3 runs (10 atoms, 6 bands): from 4 s (134 irreducible k-points) to 7 s (884 irreducible k-points) on 4 vCPUs (AMD EPYC), summing to 16 s.", "Together these used 25 vCPU-minutes."]}}